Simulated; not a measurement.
{"formula": "YSc2MgZn4", "space_group": "R-3m", "property": "electric field gradients and quadrupole couplings", "method": {"name": "r²SCAN", "program": "dft", "known_error": "In our tests on 74 crystals, 83 quadrupole couplings of various elements lay typically 10% from the measured ones, and within 25% four times in five, though small ones can be far off."}, "notes": ["The gradients are for atoms at rest. Vzz is the tensor's principal value of largest size. A coupling is the size of eQVzz/h, for the isotope's tabulated quadrupole moment Q (Stone, IAEA, INDC(NDS)-0833, 2021). A site's number counts its element's sites in the structure's order."], "caution": "Some of these results are doubtful; see the notes after them.", "values": {"sites": {"Y": {"Vzz_1e21_V_per_m2": -3.84, "asymmetry": 0.0}, "Sc": {"Vzz_1e21_V_per_m2": 0.21, "asymmetry": 0.0, "Vzz_axis": "along c (towards a neighbouring Zn)", "isotope": "45Sc", "quadrupole_coupling_size_MHz": 1.11, "highest_NQR_line_MHz": 0.238}, "Mg": {"Vzz_1e21_V_per_m2": 0.53, "asymmetry": 0.0, "isotope": "25Mg", "quadrupole_coupling_size_MHz": 2.57, "highest_NQR_line_MHz": 0.77}, "Zn1": {"Vzz_1e21_V_per_m2": -1.16, "asymmetry": 0.0, "isotope": "67Zn", "quadrupole_coupling_size_MHz": 3.41, "highest_NQR_line_MHz": 1.02}, "Zn2": {"Vzz_1e21_V_per_m2": 1.08, "asymmetry": 0.0, "isotope": "67Zn", "quadrupole_coupling_size_MHz": 3.19, "highest_NQR_line_MHz": 0.957}}}, "structure": {"cell": {"a": 4.724, "c": 23.919}, "sites": [["Y", "3a", 0, 0, 0], ["Sc", "6c", 0, 0, 0.2438], ["Mg", "3b", 0, 0, 0.5], ["Zn", "6c", 0, 0, 0.1248], ["Zn", "6c", 0, 0, 0.3808]], "relaxed_in": "r²SCAN", "starting_structure": "a calculated one from the Alexandria database"}, "ground_state": {"method": "r²SCAN", "program": "dft", "energy_above_hull_meV_per_atom": 64, "magnetic_order": "none"}, "notes_on_the_results": {"notes": ["At Y, Mg, Zn1 and Zn2, a coarser mesh of k-points may change the gradient by up to a quarter, or by 0.04 × 10²¹ V/m² where it is small."]}, "run_times": {"this_property": ["r²SCAN single point with electric field gradients, 2 runs (8 atoms): 13 s (1,323 k-points) and 29 s (2,916 k-points) on 16 vCPUs (Intel Xeon)."]}}